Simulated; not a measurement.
{"title": "A matched pair for the selective deposition of Ru: RuCp₂, with EtOH as the inhibitor, on Ru(0001) and on SiOCH", "precursor": "RuCp₂ [bis(cyclopentadienyl)ruthenium]", "inhibitor": "EtOH [ethanol]", "co-reactant": "H₂ [hydrogen]", "series": ["Selective deposition: each precursor, after EtOH [ethanol], on two surfaces. The first is bare Ru(0001), and the second is methylated amorphous SiO₂ (a model of SiOCH), with 2.8 Si–CH₃ and 1.4 OH per nm²", "Selective deposition: RuCp₂ [bis(cyclopentadienyl)ruthenium], after each inhibitor, on two surfaces. The first is bare Ru(0001), and the second is methylated amorphous SiO₂ (a model of SiOCH), with 2.8 Si–CH₃ and 1.4 OH per nm²"], "method": "Plane-wave PAW DFT, on periodic slabs. Learned potentials quenched any glass and proposed the poses and paths, and r²SCAN+rVV10 refined the lowest, so it gives the structures, bond lengths and charges. The other functionals' energies are single points on those structures, with hybrids only where the slab has a gap. A lower pose or path may exist, and only a few sorts of first reaction were searched. On a layer those were up to three sorts at what is left of the surface, and one attack on the inhibitor.", "known_errors": "Such calculations failed our test of whether they predict a measured selectivity. A kinetic rule, which we fixed beforehand, turned their energies into a call of growth on one surface, on the other, or with no selectivity. It was right for 22 of 50 published cases (44%), where always saying “no selectivity” is right for 25. Of the 25 selective cases it got 6 and had 3 backwards, and it called 9 of the other 25 selective. Where all the functionals agreed it was right for 19 of 38. On 24 further cases it got 11, as does that same guess. This tests the slabs, the energies and that rule together, and says nothing of any one energy's accuracy. The simpler comparisons of rates that are given here weren't tested themselves, and neither they nor the methods' agreement should be read as a forecast of whether or where a film grows. Each surface is one small, ideal patch, which is taken to stay as it is. A rate is that of the most reactive site that was found, however scarce, so a face with few such sites can seem as reactive as one with many. Steps, grain boundaries, dirt, later reactions, the precursor's decomposition in the gas and the growth of nuclei are left out, so a ratio of first steps' rates isn't a film's selectivity. This method's transition states missed our check against measurements: r²SCAN+rVV10 put 18 of 19, mostly of small molecules on silicon and metals, lower against the gas than experiments do, and was off by 0.38 eV on average (76% of their mean size, or 3.7 decades in a rate at 250 °C), and rev-vdW-DF2 by 0.30 eV (59%). A second check judged r²SCAN+rVV10's mean errors by pass marks that we fixed beforehand. Its measurements are mostly of small molecules, and its desorptions mostly of weakly bound ones, near 200 K. The 55 free-energy barriers to desorption from metals were 22% off, mostly too high, which passes, but is no better than guessing one value for all (rev-vdW-DF2 was 30% off, mostly too low, and misses). Without Au and Ag r²SCAN+rVV10's error is 32%, which would miss. The 31 on bare oxides and graphite were 18% off, which passes (rev-vdW-DF2 was 29% off, and misses). The 20 prefactors of desorption were 1.5 decades off, mostly too high, which only just passes, but is no better than guessing one value for all. The 16 free-energy barriers to a first reaction on metals were 26% off, mostly too low, which misses (rev-vdW-DF2 was 26% off, mostly too low, and misses). The 14 free-energy barriers to a layer's decomposition on metals were 51% off, mostly too high, which misses, and is no better than guessing one value for all (rev-vdW-DF2 was 50% off, and misses). The worst was four times too high, in a perfect layer that left its fragments no free site, and 3 more layers gave no value. The 10 chances that a precursor reacts at a collision were 4.2 decades off, too high in 8, which misses, and is no better than guessing one value for all (rev-vdW-DF2 was 4.0 decades off, too high in 8, and misses). About half of those references are our estimates from the dose that saturates a face, whereas the calculation is for its best site. The 12 chances that H₂ or CH₄ reacts at a collision with a metal were 1.6 decades off, too high in 12, which passes (rev-vdW-DF2 was 1.0 decades off, too high in 10, and passes). The 43 full layers' densities were 27% off, which misses. On metals the outcome was right for 42 of 43 molecules that react on heating, and 18 of 27 that leave whole, which misses. Another 5 of its slowest cases hadn't ended. No rate was checked for a precursor of Mo, Ru or Hf, on a native oxide, or for any precursor on a layer. The SiOCH slab may not be in its lowest form. ", "definitions": "Energies are electronic ones, in eV, with no zero-point term. A binding energy, a top and a reaction energy count from the surface and the molecule apart, and are negative where they lie lower. A reaction's top is its highest saddle, or what stands in for one, and its products may lie higher still. Its barrier is that top above the whole molecule's bound state, as it's given. No barrier was searched between that state and the gas or a path's start, so the desorption barrier is taken as the binding's size. A reaction's values are those of the site where its path was followed, and its product may lie lower at another. A table of the fastest reaction's rates takes each method's own fastest at each temperature. But on a layer each reaction's way in from the gas was followed too, and gives the top where it's the harder step. A layer's loss counts from the intact layer, with any co-reactant apart. It's that of one of the better-held molecules, so a weaker one may go sooner, and the last ones later. A method that has no value for it is given r²SCAN+rVV10's in the fates. Those and the uptakes are a freshly dosed layer's, before any co-reactant. A star marks what is bound to the surface, and ·H a molecule or ligand that has taken up a hydrogen.", "rates": {"about": "Rates are by transition-state theory, from each named method's energies on r²SCAN+rVV10's structures, with a value for each temperature. The spread is the range of the methods' logarithms. rev-vdW-DF2 and optB88-vdW are close kin, so their agreement shows little. Gases are ideal, with their translation, rigid rotation, symmetry number and spin. Calculated vibrations are r²SCAN+rVV10's harmonic ones, of the whole molecule and of the surface's light atoms that it engages. A small imaginary one counts as real, and any under 50 cm⁻¹ is raised to that. Estimated vibrations come from a rule of ours, which turns a gas's rigid motions into soft vibrations and is fitted to calculated ones, so their prefactors are only typical ones. On 919 calculated states, most of them outside that fit, it misses the free energy's thermal part by 12% on average (about 13-fold in a rate at 280 °C), and by far more with bulky ligands, so it's shifted to match a like calculated state where there is one. For a bulky precursor that is bonded or reacting on an insulator's layer, that shift instead comes from fits of ours to how tightly its structure is held, made on about 4,000 calculated states. With each face left out in turn, they miss those states' thermal part by 5% on average (about threefold in a rate at 250 °C). They're less sure in the most crowded states, and at a top that is no saddle. On a conductor's layer the same fits are used, and are less sure, since they were made on insulators. They're corrected there by half of their mean miss on the clean face, for that precursor or else for others. Every site is taken to cover 0.2 nm², to match the calculated one, to ignore its neighbours and to trap each molecule that strikes it while it's empty. Desorption follows from that by detailed balance. “At once” marks a constant over kT/h, about 10¹³ s⁻¹, where this theory fails and no spread is given. A reaction's rate is how fast an unreacted site is converted for good, if that were its only reaction. A product can fall back until its by-product leaves, or until a further step uses it up, which is assumed to take a second. Only the time that a site spends unreacted is counted, so a rate can exceed that step's. A layer's group that leaves as a molecule counts as lost only once it's in the gas. An H atom that splits off an arriving molecule on a metal is assumed not to return. The rate includes the wait for a molecule, so it can't exceed the collisions, and methods that all reach that limit may still differ on the barrier. Tunnelling, other conformers and a weakly bound molecule's free gliding are left out, so the spread isn't the whole error. These are single steps on an ideal face, and not rates of growth.", "celsius": [150, 250, 350], "pressures_Pa": {"precursor": 10, "inhibitor": 100, "co-reactant": 100}}, "surfaces": {"Ru(0001)": {"is": "bare Ru(0001)", "work_function_eV": {"r²SCAN+rVV10": 5.15}}, "SiOCH": {"is": "methylated amorphous SiO₂ (a model of SiOCH), with 2.8 Si–CH₃ and 1.4 OH per nm²", "note": "This is one patch of 1.5 nm² of one glass, whose sites differ from each other and from other patches'. It has strained small rings, and hollows about 5 Å deep. Its methyls are all on top, where a real low-k film also has them inside, and often pores.", "slab's_band_edges_from_the_vacuum_eV": {"r²SCAN+rVV10": {"highest_filled": -7.73, "lowest_empty": -1.43}, "HSE06-D3(BJ)": {"highest_filled": -8.57, "lowest_empty": -1.24}}}}, "precursor_on_the_clean_surfaces": {"Ru(0001)": {"cell": "1.01 nm², 64 atoms before the gas, 3×3 k-points and 510 eV", "doubts": ["Some of these results are doubtful; see the notes after them."], "whole_molecule": {"shortest_distances_Å": {"its Ru to the face's Ru": 2.47, "its C to the face's Ru": 2.13}, "its_most_stretched_bond": "Ru–C, by 111%", "bader_charge_of_the_bound_molecule_e": -0.47, "binding_energy_eV": {"r²SCAN+rVV10": -2.71, "rev-vdW-DF2": -2.33, "optB88-vdW": -2.21, "spread": "0.50 eV (18%)"}, "vibrations": "calculated"}, "fastest_reaction_by_r²SCAN+rVV10_at_250_C": {"equation": "RuCp₂ → C₁₀H₉Ru* + H*, by C–H scission", "doubts": ["Some of these results are doubtful; see the notes after them."], "sort": "scission of one of its C–H bonds", "lengths_at_its_top_Å": {"C–H, parting": 1.55}, "bader_charge_of_the_gas's_atoms_at_its_end_e": -0.76, "vibrations": "calculated", "log10_prefactor_per_second_at_250_C": 12.5, "notes_on_the_results": {"doubts": ["By r²SCAN+rVV10 at 250 °C its H could return within a second, so its rate holds only if that H is carried off."]}}, "notes_on_the_results": {"doubts": ["The bound molecule comes within 2.9 Å of its periodic image, so its energy includes that contact.", "The bound molecule has a bond far longer than in the gas (Ru–C, by 111%), so it's only loosely called whole. Its binding, and the barriers that count from it, are those of a molecule that has already opened or partly come apart."]}}}, "inhibitor_on_the_clean_surfaces": {"Ru(0001)": {"cell": "1.01 nm², 64 atoms before the gas, 3×3 k-points and 540 eV", "whole_molecule": {"shortest_distances_Å": {"its O to the face's Ru": 2.25}, "bader_charge_of_the_bound_molecule_e": 0.02, "binding_energy_eV": {"r²SCAN+rVV10": -1.01, "rev-vdW-DF2": -0.82, "optB88-vdW": -0.85, "spread": "0.19 eV (19%)"}, "vibrations": "calculated", "desorption": {"log10_prefactor_per_second_at_250_C": 16.4, "log10_rate_constant_per_second": {"r²SCAN+rVV10": [5.4, 7.5, 8.9], "rev-vdW-DF2": [7.6, 9.3, 10.5], "optB88-vdW": [7.2, 9.0, 10.2], "spread": [2.2, 1.8, 1.6]}}}, "fastest_reaction_by_r²SCAN+rVV10_at_250_C": {"equation": "EtOH → C₂H₅O* + H*, by C–H scission", "doubts": ["Some of these results are doubtful; see the notes after them."], "sort": "scission of one of its C–H bonds", "lengths_at_its_top_Å": {"C–H, parting": 1.52}, "bader_charge_of_the_gas's_atoms_at_its_end_e": -0.55, "vibrations": "calculated", "log10_prefactor_per_second_at_250_C": 12.0, "notes_on_the_results": {"doubts": ["By r²SCAN+rVV10 at 250 °C its H could return within a second, so its rate holds only if that H is carried off."]}}, "other_reactions": [{"equation": "EtOH → OEt* + H*, by O–H scission"}]}, "SiOCH": {"whole_molecule": {"shortest_distances_Å": {"its O to the face's H": 1.7, "its H to the face's O": 2.17}, "bader_charge_of_the_bound_molecule_e": 0.03, "binding_energy_eV": {"r²SCAN+rVV10": -0.77, "rev-vdW-DF2": -0.73, "optB88-vdW": -0.86, "HSE06-D3(BJ)": -0.78, "ωB97M-V": -0.77, "spread": "0.13 eV (17%)"}, "vibrations": "calculated", "desorption": {"log10_prefactor_per_second_at_250_C": 16.5, "log10_rate_constant_per_second": {"r²SCAN+rVV10": [8.6, 10.2, 11.2], "rev-vdW-DF2": [9.2, 10.6, 11.5], "optB88-vdW": [7.6, 9.3, 10.4], "HSE06-D3(BJ)": [8.6, 10.1, 11.1], "ωB97M-V": [8.6, 10.2, 11.2], "spread": [1.6, 1.3, 1.1]}}}, "fastest_reaction_by_r²SCAN+rVV10_at_250_C": {"equation": "OH* + EtOH → OEt* + H₂O", "sort": "condensation of its O–H with the face's O–H group", "lengths_at_its_top_Å": {"O–H, parting": 1.13, "Si–O, parting": 1.86, "H–O, forming": 1.32, "Si–O, forming": 1.79}, "reaction_energy_with_the_by_product_in_the_gas_eV": {"r²SCAN+rVV10": -0.18, "rev-vdW-DF2": -0.18, "optB88-vdW": -0.26, "HSE06-D3(BJ)": -0.2, "ωB97M-V": -0.22, "spread": "0.08 eV (44%)"}, "desorption_barrier_of_the_by_product_eV": {"r²SCAN+rVV10": 0.34, "rev-vdW-DF2": 0.3, "optB88-vdW": 0.35, "HSE06-D3(BJ)": 0.31, "ωB97M-V": 0.31, "spread": "0.05 eV (15%)"}, "vibrations": "calculated and estimated", "log10_prefactor_per_second_at_250_C": 11.6}, "other_reactions": [{"equation": "EtOH → OEt* + H*, by O–H scission, opening one of the face's Si–O bonds", "notes_on_the_results": {"doubts": ["At 250 °C its product mostly falls back."]}}]}}, "inhibitor_layers": {"Ru(0001)": {"form": "a layer of C₂H₅O from EtOH, held by O–Ru bonds (EtOH → C₂H₅O* + ½ H₂)", "molecules_in_the_cell": 9, "molecules_per_nm2": 5.7, "height_Å": 4.6, "bonds_to_the_face": {"O–Ru": {"for_each_molecule": 2.6, "mean_Å": 2.17}}, "share_of_the_face_hidden_from_above": 0.93, "widest_opening_from_above_Å": 1.1, "widest_opening_with_one_missing_Å": 1.6, "energy_of_adding_the_first_eV": {"r²SCAN+rVV10": -1.15, "rev-vdW-DF2": -1.01, "optB88-vdW": -1.08, "spread": "0.14 eV (12%)"}, "loss_by_heat": {"equation": "C₂H₅O* → C₂H₄O + H*", "doubts": ["Some of these results are doubtful; see the notes after them."], "note": "In r²SCAN+rVV10 its top is crossed far faster than this, and the rate is set by the escape of what leaves.", "reaction_energy_with_the_by_product_adsorbed_eV": {"r²SCAN+rVV10": -0.02, "rev-vdW-DF2": -0.02, "optB88-vdW": 0.07, "spread": "0.09 eV"}, "reaction_energy_with_the_by_product_in_the_gas_eV": {"r²SCAN+rVV10": 1.34, "rev-vdW-DF2": 1.13, "optB88-vdW": 1.29, "spread": "0.21 eV (16%)"}, "vibrations": "calculated", "log10_rate_per_molecule_per_second": {"r²SCAN+rVV10": [3.2, 6.1, 8.0], "rev-vdW-DF2": [5.7, 8.0, 9.2], "optB88-vdW": [4.8, 7.2, 8.6], "spread": [2.5, 1.9, 1.2]}, "notes_on_the_results": {"doubts": ["The layer is crowded, in that its weakest molecule gains 0.6 eV less than a lone one in r²SCAN+rVV10. Any one molecule's loss can relieve that, so a fast loss may only thin the layer."]}}}, "SiOCH": {"doubts": ["Some of these results are doubtful; see the notes after them."], "height_Å": 2.4, "bonds_to_the_face": {"O–Si": {"for_each_molecule": 1.0, "mean_Å": 1.63}}, "hydrogen_bonds": {"the face's O–H to its O": {"for_each_molecule": 0.4, "mean_Å": 1.77}}, "share_of_the_face_hidden_from_above": 0.6, "widest_opening_from_above_Å": 4.0, "widest_opening_with_one_missing_Å": 4.1, "face's_protons_left_in_the_cell": {"O–H": 7}, "energy_of_adding_the_first_eV": {"r²SCAN+rVV10": -1.29, "rev-vdW-DF2": -1.25, "optB88-vdW": -1.39, "HSE06-D3(BJ)": -1.29, "ωB97M-V": -1.29, "spread": "0.14 eV (11%)"}, "notes_on_the_results": {"doubts": ["By r²SCAN+rVV10 this form wouldn't be taken up in 100 s at 100 Pa and then stay for a second, between 100 and 300 °C, so the layer may not form.", "Its first molecule's energy is -1.29 eV in r²SCAN+rVV10, where the separate calculation of its reactions on the clean face gave -0.85, at another site or in another pose or cell."]}}}, "precursor_on_a_full_layer": {"Ru(0001)": {"note": "These take the layer as given, though r²SCAN+rVV10 doesn't show it to stay at 150 or 250 or 350 °C.", "cell": "1.57 nm², with 172 atoms in the slab and its layer, 2×2 k-points and a cutoff of 540 eV", "whole_molecule": {"shortest_distances_Å": {"its H to an inhibitor's H": 2.16}, "height_of_its_Ru_above_the_undisturbed_layer's_highest_heavy_atom_Å": 2.8, "bader_charge_of_the_bound_molecule_e": 0.0, "binding_energy_eV": {"r²SCAN+rVV10": -0.54, "rev-vdW-DF2": -0.46, "optB88-vdW": -0.65, "spread": "0.19 eV (35%)"}, "vibrations": "estimated", "desorption": {"log10_prefactor_per_second_at_250_C": 16.3, "log10_rate_constant_per_second": {"r²SCAN+rVV10": [11.2, 12.2, 12.9], "rev-vdW-DF2": [12.2, 13.0, "at once"], "optB88-vdW": [9.9, 11.1, 11.9], "spread": [2.3, 1.9, null]}}}, "fastest_reaction_by_r²SCAN+rVV10_at_250_C": {"equation": "RuCp₂ → C₁₀H₉Ru* + H*, by C–H scission", "doubts": ["Some of these results are doubtful; see the notes after them."], "sort": "scission of one of its C–H bonds", "lengths_at_its_top_Å": {"C–H, parting": 1.53}, "reaction_energy_eV": {"r²SCAN+rVV10": -0.1, "rev-vdW-DF2": 0.41, "optB88-vdW": 0.31, "spread": "0.51 eV (510%)"}, "vibrations": "estimated", "log10_prefactor_per_second_at_250_C": 11.5, "notes_on_the_results": {"doubts": ["By r²SCAN+rVV10 at 250 °C its H could return within a second, so its rate holds only if that H is carried off.", "Its saddle wasn't followed down to the reactants and the products.", "The search moved inhibitors by up to 5.4 Å across the face, and the energies include that. No barrier to those moves was calculated, so the layer may block more than this shows."]}}}, "SiOCH": "It wasn't calculated, since this layer isn't shown to stay at any of these temperatures, by any of the methods."}, "precursor_on_a_layer_with_one_molecule_missing": {"Ru(0001)": {"note": "These take the layer as given, though r²SCAN+rVV10 doesn't show it to stay at 150 or 250 or 350 °C.", "cell": "1.57 nm², with 164 atoms in the slab and its layer, 2×2 k-points and a cutoff of 540 eV", "whole_molecule": {"shortest_distances_Å": {"its H to an inhibitor's H": 2.22}, "height_of_its_Ru_above_the_undisturbed_layer's_highest_heavy_atom_Å": 2.5, "bader_charge_of_the_bound_molecule_e": 0.01, "binding_energy_eV": {"r²SCAN+rVV10": -0.66, "rev-vdW-DF2": -0.54, "optB88-vdW": -0.76, "spread": "0.22 eV (33%)"}, "vibrations": "estimated", "desorption": {"log10_prefactor_per_second_at_250_C": 16.3, "log10_rate_constant_per_second": {"r²SCAN+rVV10": [9.7, 11.0, 11.8], "rev-vdW-DF2": [11.1, 12.1, 12.8], "optB88-vdW": [8.6, 10.1, 11.1], "spread": [2.5, 2.0, 1.7]}}}}, "SiOCH": "It wasn't calculated, since this layer isn't shown to stay at any of these temperatures, by any of the methods."}, "comparison": {"about": "These are calculated steps on ideal slabs, and no forecast of whether or where a film grows, even where the methods agree. A rule that we built on such steps called 22 of 50 published cases of selective deposition rightly (44%), where always saying “no selectivity” gets 25. What follows comes from the same states as the rates above. The precursor's uptake is how often an empty site gains it for at least a second. Where the bound molecule stays that long, every collision is assumed to count, less any that a calculated saddle before that state turns back. Otherwise it's the collisions times the chance of its likeliest reaction that leaves its central atom there. It has a range where a product can fall back or carry that atom off, or where the whole molecule, if it ignored its neighbours, would fill most sites but leaves within a second, as the further step that uses that state up takes a second or no time. Where r²SCAN+rVV10 has a by-product leave within that second, its calculated exit is the further step, and gives no range. By our own criterion the inhibitor stays where a lone molecule takes the layer's form within 100 s at 100 Pa, and then can't return to the gas within a second. A form that loses an H to a metal, or an acidic one to a bare metallic nitride's N or a metal's adsorbed O (whose hop to the metal is assumed), stays instead unless it's over 0.2 eV uphill in free energy, with that H adsorbed or gone as H₂ at 0.1 Pa, and always where we lack the H's energy. The layer is then taken to be complete, unless heat removes one of its molecules, or takes one over the top of a scission on a metal (other than a β hydrogen's), within a second, which may only thin it, and the precursor then has no rate. Nor has it where a form that wouldn't last crosses such a top, or loses one of two fragments other than H, sooner than it returns to the gas. Otherwise, where no form stays the surface is taken to be clean, though a few molecules may still break there, and where only another form does, whose layer wasn't calculated, the precursor has no rate. A layer is full by our own cut-off on what a further molecule gains, and a missing molecule's site is as it was before the inhibitor came. Further bonds, cross-links and reactions of a molecule's leftover ligands are left out, and only a few sorts of loss were searched. A form that has given off a by-product is assumed not to return, though on a hydroxylated oxide it might, by taking a neighbouring OH's proton.", "the_inhibitor's_fate": {"Ru(0001)": {"r²SCAN+rVV10": ["thins or decomposes", "thins or decomposes", "thins or decomposes"], "rev-vdW-DF2": ["thins or decomposes", "thins or decomposes", "thins or decomposes"], "optB88-vdW": ["thins or decomposes", "thins or decomposes", "thins or decomposes"]}, "SiOCH": {"r²SCAN+rVV10": ["has no known fate (its layer's energies and a lone molecule's disagree)", "has no known fate (its layer's energies and a lone molecule's disagree)", "doesn't stay"], "rev-vdW-DF2": ["doesn't stay by the paths that were found", "has no known fate (its layer's energies and a lone molecule's disagree)", "doesn't stay"], "optB88-vdW": ["has no known fate (its layer's energies and a lone molecule's disagree)", "has no known fate (its layer's energies and a lone molecule's disagree)", "doesn't stay"], "HSE06-D3(BJ)": ["has no known fate (its layer's energies and a lone molecule's disagree)", "has no known fate (its layer's energies and a lone molecule's disagree)", "doesn't stay"], "ωB97M-V": ["has no known fate (its layer's energies and a lone molecule's disagree)", "has no known fate (its layer's energies and a lone molecule's disagree)", "doesn't stay"]}}, "log10_of_the_precursor's_uptake_on_Ru(0001)_over_that_on_SiOCH": {"without the inhibitor": {"r²SCAN+rVV10": [23.9, 19.2, 16.1], "rev-vdW-DF2": [22.7, 18.3, 15.5], "optB88-vdW": [19.1, 15.3, 12.9], "spread": [4.8, 3.9, 3.2]}}, "at_250_C": {"the inhibitor": "By r²SCAN+rVV10, on Ru(0001) the inhibitor thins or decomposes, and on SiOCH it has no known fate (its layer's energies and a lone molecule's disagree). On Ru(0001) the layer's form lasts only if the H that it loses is carried off. On Ru(0001) heat removes a better-held molecule of the layer in about 10^-6 s (C₂H₅O* → C₂H₄O + H*, +1.3 eV). What that leaves can differ from the calculated gap. On SiOCH the inhibitor would react in about 10^4.2 s, so a longer dose or a slightly lower barrier would leave some of it. ", "without the inhibitor": "By r²SCAN+rVV10, on Ru(0001) the precursor binds by 2.7 eV and stays, and is assumed to be taken up at every collision, which is an upper limit, as any barrier on its way in is left out. On Ru(0001) its bound state already has a bond far longer than in the gas, and so is partly reacted. On SiOCH the precursor is taken up by reacting (O–H* + RuCp₂ → O–Ru(C₅H₅)* + CpH), at under 10^-10 s⁻¹. On SiOCH that reaction may have an easier way than the one that is given, so the rate may be too low. Its calculated uptake is at least tenfold faster on Ru(0001) by all 3 methods."}}}